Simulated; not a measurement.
{"material": "amorphous Si₃₂Ge₁₃Te₅₅", "nominal_atomic_percent": {"Ge": 13.0, "Si": 32.0, "Te": 55.0}, "how_its_cells_were_made": "A learned potential (a NEP) cooled 6 melts of about 100 atoms (starting temperature 1200 K) at 0.7 K/ps, under 0.3 GPa, and another, PET-MAD, annealed them. VASP, in r²SCAN+rVV10 without spin, then relaxed each glass's atoms and volume at 0 K. The melts were cooled under a load, which was chosen to bring six trial glasses near their measured densities. So fast a quench leaves more disorder than a real glass has, and the composition may really crystallise or unmix.", "cell": "Number 1 of 6. One cell's values scatter about the glass's.", "atoms_in_the_cell": {"Ge": 13, "Si": 32, "Te": 55}, "structure": {"method": "A learned potential's quench, last relaxed in r²SCAN+rVV10 by our DFT code.", "cubic_cell_side_angstrom": 14.798, "positions_angstrom": {"Ge": [[6.53, 7.26, 10.82], [1.59, 9.81, 14.55], [10.3, 9.04, 4.14], [4.37, 14.43, 7.12], [13.81, 3.53, 4.17], [3.82, 10.75, 2.87], [8.58, 13.57, 0.71], [4.55, 8.39, 12.04], [5.34, 3.31, 7.9], [0.29, 13.76, 13.4], [9.81, 7.16, 7.37], [2.85, 4.95, 5.62], [7.74, 2.72, 0.51]], "Si": [[13.39, 7.43, 0.1], [2.97, 3.24, 7.35], [13.56, 8.05, 12.64], [6.32, 10.28, 8.36], [13.51, 10.73, 1.97], [3.95, 13.53, 9.3], [3.2, 4.87, 10.98], [14.77, 8.91, 1.22], [5.45, 11.81, 9.89], [0.08, 4.38, 13.3], [3.12, 6.11, 0.06], [2.88, 9.23, 7.07], [5.23, 5.72, 0.95], [5.4, 3.39, 0.97], [10.79, 9.69, 14.11], [3.49, 8.35, 14.22], [2.5, 4.47, 13.24], [14.25, 5.3, 0.59], [2.28, 11.68, 1.11], [6.82, 0.01, 11.67], [4.72, 12.63, 5.57], [12.45, 9.6, 7.61], [1.44, 5.79, 1.76], [12.37, 10.33, 3.96], [11.05, 3.48, 6.87], [11.28, 0.89, 5.17], [13.4, 2.52, 13.14], [7.31, 6.53, 0.21], [11.64, 12.06, 5.35], [9.36, 2.11, 13.52], [5.03, 4.9, 4.59], [7.54, 8.85, 0.86]], "Te": [[6.42, 14.54, 14.11], [13.87, 9.11, 5.57], [11.38, 8.97, 11.76], [1.65, 6.97, 6.82], [0.22, 10.11, 12.38], [13.89, 5.83, 11.43], [1.77, 10.07, 9.15], [11.24, 1.1, 7.68], [10.49, 14.74, 14.01], [3.31, 2.46, 14.59], [4.49, 11.0, 12.06], [8.37, 10.25, 13.72], [4.96, 13.21, 3.16], [14.08, 0.96, 0.2], [6.51, 1.09, 7.23], [8.04, 9.93, 3.11], [6.97, 11.78, 6.39], [5.21, 9.9, 0.6], [12.47, 4.16, 2.0], [12.01, 11.7, 0.22], [13.62, 0.89, 4.22], [9.69, 4.69, 8.55], [1.15, 0.71, 11.49], [2.27, 1.04, 6.38], [10.15, 10.34, 6.65], [12.21, 7.41, 8.69], [1.51, 12.9, 9.56], [6.74, 4.98, 6.43], [13.49, 13.01, 6.82], [13.34, 4.62, 6.5], [8.14, 6.13, 12.68], [5.61, 4.24, 10.4], [5.26, 2.66, 3.42], [11.01, 7.7, 0.87], [1.63, 3.78, 3.44], [2.82, 13.61, 14.41], [5.23, 6.93, 3.18], [13.32, 1.41, 10.89], [4.44, 0.63, 10.91], [8.16, 9.19, 9.75], [1.21, 7.88, 3.15], [10.45, 6.58, 4.78], [9.97, 2.95, 4.58], [7.71, 12.91, 10.31], [8.47, 1.88, 11.15], [11.18, 3.88, 13.28], [1.57, 3.75, 9.37], [12.72, 11.62, 9.12], [2.51, 7.3, 10.8], [5.15, 8.26, 7.46], [10.12, 13.66, 4.18], [2.52, 11.29, 5.6], [8.15, 0.92, 2.34], [0.3, 12.59, 2.48], [8.63, 4.95, 1.68]]}}, "density": {"method": "The volume that VASP's r²SCAN+rVV10 gave after the learned potential's quench.", "known_error": "It was about 4% under the measured density in 32 chalcogenide glasses and films.", "g_per_cm3": 4.54}, "thermal_conductivity": {"method": "Calculated by the harmonic theory of Allen and Feldman, in r²SCAN+rVV10 without spin, by our plane-wave PAW DFT code. That relaxed the cell's atoms again at its volume, to 0.003 eV/Å, and found its force constants by perturbation theory, at 300 eV and Γ. They were interpolated to 4×4×4 wavevectors. The long-ranged forces of the Born charges are left out in this cell, where the filled and empty levels at that k-point, which may be a defect's, lie within 0.5 eV, and the levels there are smeared by 0.05 eV. A mode's diffusivity sums its couplings to the others by the heat flux, and we gave that sum's delta function a Gaussian's standard deviation of 0.37 meV, which is four spacings of the lower half of the modes. The modes have Bose–Einstein statistics, and the structure is frozen at every temperature. Anharmonicity, the long free paths of sound waves, any electrons' heat and a film's interfaces are left out.", "known_error": "It usually reads low, and it failed its check on changes. For about 35 chalcogenide glasses and films at room temperature, it gave a median of about 0.75 of the measured value, and 0.6 to 1.15 for eight in ten. Most bulk selenides read about 0.7, as did Ge₂Sb₂Te₅, the best-measured film, while one laboratory's films and two Te-rich glasses mostly read high. It followed the changes among bulk Ge–Ga–Se glasses, but among like tellurides it did worse than assuming none. Other temperatures are unchecked, and many such glasses soften or crystallise below 600 K.", "at_300_k_w_per_m_k": 0.134, "along_x_y_and_z_at_300_k_w_per_m_k": [0.128, 0.148, 0.125], "by_temperature_w_per_m_k": {"100 K": 0.121, "150 K": 0.128, "200 K": 0.131, "250 K": 0.133, "300 K": 0.134, "400 K": 0.135, "500 K": 0.135, "600 K": 0.135}}, "run_times": ["r²SCAN+rVV10 relaxation, perturbation theory and Allen–Feldman sums in our DFT code (100 atoms): 903 s on 16 vCPUs (AMD EPYC)."]}